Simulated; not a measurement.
{"formula": "C13H13FN2OS", "space_group": "P-1", "property": "Bader charges", "method": {"name": "r²SCAN+rVV10, with Bader's analysis of the density", "program": "our DFT code", "known_error": "In our tests on over 100 crystals, our DFT code's and VASP's mean charges of an element differed by 0.01 e in the median, and by about 0.3 e at most, in perchlorates, where our DFT code's match a calculation with all the electrons."}, "notes": ["Sites are numbered by element in the order of the structure's list, and are given only where an element's atoms differ by 0.05 e or more.", "A Bader charge is not an oxidation state: in a salt it's usually smaller, and in an alloy it also counts how the atoms share the space.", "Our own script averages the atoms' charges, and gives any maximum of the density on a bond between two like atoms of a non-metal or metalloid to those atoms.", "The remaining notes are on the crystal's structure and ground state.", "In a crystal of molecules, the gap in r²SCAN+rVV10 was typically 35 to 45% narrower than by G₀W₀ in our tests."], "values": {"mean_charges_e": {"C": 0.22, "H": 0.13, "O": -1.22, "N": -1.31, "S": -0.05, "F": -0.7}, "charges_of_unlike_sites_e": {"C1": 0.01, "C2": 0.0, "C3": -0.03, "C4": -0.05, "C5": 0.39, "C6": 0.96, "C7": -0.01, "C8": 0.45, "C9": 0.8, "C10": 0.42, "C11": -0.02, "C12": -0.02, "C13": 0.0, "H1": 0.05, "H2": 0.05, "H3": 0.47, "H4": 0.08, "H5": 0.05, "H6": 0.05, "H7": 0.08, "H8": 0.06, "H9": 0.05, "H10": 0.53, "H11": 0.08, "H12": 0.07, "H13": 0.07, "N1": -1.29, "N2": -1.34}, "mean_basin_volumes_Å3": {"C": 9.5, "H": 5.7, "O": 17.6, "N": 13.5, "S": 31.0, "F": 16.1}}, "structure": {"cell": {"a": 7.091, "b": 7.985, "c": 12.294, "alpha": 104.19, "beta": 92.52, "gamma": 107.24}, "sites": [["C", "2i", -0.0152, 0.206, 0.0585], ["C", "2i", 0.013, 0.0661, 0.6692], ["C", "2i", 0.0394, 0.8406, 0.8402], ["C", "2i", 0.0277, 0.6117, 0.2754], ["C", "2i", 0.0982, 0.1335, 0.347], ["C", "2i", 0.1082, 0.8155, 0.3014], ["C", "2i", 0.1252, 0.1801, 0.2346], ["C", "2i", 0.1766, 0.2721, 0.0336], ["C", "2i", 0.2017, 0.8045, 0.5832], ["C", "2i", 0.213, 0.1177, 0.6629], ["C", "2i", 0.3157, 0.2457, 0.2057], ["C", "2i", 0.3552, 0.3063, 0.69], ["C", "2i", 0.3431, 0.2919, 0.1042], ["H", "2i", 0.0639, 0.4352, 0.6622], ["H", "2i", 0.0644, 0.4439, 0.8067], ["H", "2i", 0.0739, 0.3799, 0.4515], ["H", "2i", 0.1408, 0.8112, 1.0014], ["H", "2i", 0.1524, 0.5585, 0.2709], ["H", "2i", 0.189, 0.894, 0.8198], ["H", "2i", 0.2461, 0.1667, 0.3925], ["H", "2i", 0.3374, 0.3721, 0.6237], ["H", "2i", 0.3323, 0.39, 0.769], ["H", "2i", 0.4544, 1.0241, 0.6361], ["H", "2i", 0.4434, 0.2611, 0.2638], ["H", "2i", 0.5073, 0.3024, 0.6964], ["H", "2i", 0.4898, 0.3431, 0.0799], ["O", "2i", 0.2871, 0.8867, 0.2955], ["N", "2i", 0.0057, 0.7547, 0.5832], ["N", "2i", 0.3027, 0.9854, 0.6291], ["S", "2i", 0.326, 0.6602, 0.528], ["F", "2i", 0.2026, 0.3175, 0.9349]], "relaxed_in": "r²SCAN+rVV10", "starting_structure": "a measured one from the Crystallography Open Database"}, "ground_state": {"method": "r²SCAN+rVV10", "program": "our DFT code", "energy_above_hull_meV_per_atom": 215, "magnetic_order": "none"}, "notes_on_the_results": {"notes": ["The basins leave out 9% of the cell, where the density is under 0.001 electrons per bohr³."]}, "run_times": {"this_property": ["Our DFT code, r²SCAN+rVV10 single point with Bader charges (62 atoms, 80 k-points): 44 s on 16 vCPUs (Intel Xeon)."]}}